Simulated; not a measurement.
{"material": "amorphous Ta₅₁Ti₄₉ oxide", "family": "optical oxide films and glasses", "design": {"base": "Ta", "second": "Ti", "second_percent": 49, "third": null, "third_percent": 0, "fourth": null, "fourth_percent": 0}, "nominal_atomic_percent": {"O": 69.28, "Ta": 15.67, "Ti": 15.05}, "method": "One cell of this glass, which learned potentials quenched from the melt and DFT then relaxed. One cell's values scatter about the glass's. Springs kept the hot anions from pairing. So fast a quench leaves more disorder than a real glass has, and the composition may really crystallise or unmix. VASP then calculated the cells in r²SCAN+rVV10 at one k-point, without spin. A cell counts as relaxed if no force is over 0.15 eV/Å. A learned potential proposes how the ions follow a strain or a field, and directions in which it slides are pinned. That can leave one cell's modulus a fifth too high. The moduli are Voigt's averages, an upper bound. Neighbours are counted within 1.32 times the cation's usual distance to its three nearest anions, and their means are over the cations. The mean bond length averages each kind of bond's median. The formation energy is from the elements' crystals and molecules, whose runs had their own cutoff and k-meshes, with no correction. The electrons' responses are plain r²SCAN's. The spectrum is of independent electrons on a finer mesh, with the empty bands raised by HSE06's shift. Tauc's line is fitted where α is 30,000 to 200,000 per cm, and no gap is given where it ends well below the cells' lowest transitions. The index is at 633 nm, from ε∞ in a finite field, with that spectrum's dispersion.", "check_against_measurements": {"summary": "Against measurements on dense films and bulk glasses of oxides and oxynitrides, this method's mean error, and its root-mean-square error in a change, were: density 1% low and 5% (45 cases); Young's modulus 18% low and 21% (29 cases); index 1% high and 3% (34 cases); dielectric constant κ 3% low and 37% (76 cases); Tauc gap 13% low and 23% (31 cases, and 1 with no value). Over amorphous materials of all sorts, they were 1% high and 2% for 50 bond lengths, and 1% high and 13% for 53 coordination numbers. No formation energy or thermal conductivity was compared.", "properties": {"density": {"bar": "met", "least_change_taken_as_resolved": "12%"}, "Young's modulus": {"bar": "missed, with an error in a change of 21% (23% among films), against a bar of 11% and 64% for predicting no change", "least_change_taken_as_resolved": "26%"}, "refractive index": {"bar": "missed, with an error in a change of 4.1% among films, against a bar of 3.5% and 19% for predicting no change", "least_change_taken_as_resolved": "7%"}, "dielectric constant κ": {"bar": "missed, with an error in a change of 37% (45% among films), against a bar of 15% and 90% for predicting no change", "least_change_taken_as_resolved": "57%"}, "Tauc gap": {"bar": "missed, with an error in a change of 23%, against a bar of 9% and 39% for predicting no change", "least_change_taken_as_resolved": "26%"}, "mean bond length": {"bar": "missed, with an error in a change of 2.7% among films, against a bar of 2% and 22% for predicting no change", "least_change_taken_as_resolved": "4%"}, "mean coordination number": {"bar": "missed, with an error in a change of 13% (15% among films), against a bar of 10% and 69% for predicting no change", "least_change_taken_as_resolved": "17%"}}}, "atoms_in_the_cell": {"O": 70, "Ta": 16, "Ti": 15}, "density_g_per_cm3": 5.978, "youngs_modulus_gpa": 100.407, "mean_coordination": 5.581, "mean_bond_length_angstrom": 1.928, "formation_energy_ev_per_atom": -3.137, "static_dielectric_constant": 22.513, "refractive_index": 2.215, "tauc_gap_ev": 4.233, "bulk_modulus_gpa": 80.06, "shear_modulus_gpa": 38.888, "electronic_dielectric_constant": 4.668, "hse06_gap_between_levels_at_gamma_ev": 4.238, "failures": [], "structure_from_the_learned_potential": {"cubic_cell_side_angstrom": 10.963, "positions_angstrom": {"O": [[6.736, 6.764, 2.701], [9.588, 0.33, 2.476], [4.509, 3.767, 7.209], [0.153, 9.251, 2.808], [0.805, 0.232, 0.617], [4.471, 9.906, 9.078], [7.071, 9.294, 9.383], [9.474, 2.8, 3.726], [5.231, 1.757, 5.526], [6.636, 8.433, 4.809], [2.695, 5.147, 1.425], [0.67, 6.335, 0.202], [2.366, 8.257, 7.7], [1.866, 5.737, 6.144], [4.726, 8.239, 2.291], [2.108, 7.349, 2.458], [3.221, 7.987, 10.755], [10.094, 3.587, 8.062], [9.512, 1.414, 6.201], [5.014, 1.586, 8.641], [1.108, 4.434, 3.254], [2.658, 0.176, 5.702], [7.752, 3.722, 9.889], [9.472, 5.428, 9.809], [5.893, 5.297, 5.44], [6.528, 3.278, 4.092], [6.712, 0.613, 10.688], [7.36, 9.551, 1.44], [8.401, 5.241, 3.912], [7.421, 3.385, 6.95], [2.263, 4.082, 8.421], [9.03, 2.194, 0.507], [9.991, 4.965, 1.829], [10.7, 4.333, 5.669], [6.649, 5.535, 8.626], [0.673, 8.636, 9.829], [6.156, 10.503, 6.919], [5.544, 10.457, 3.452], [2.68, 2.961, 4.606], [4.982, 4.052, 10.114], [4.082, 8.752, 5.319], [8.576, 6.169, 7.345], [10.556, 6.646, 3.367], [9.303, 10.299, 10.804], [10.212, 10.674, 7.936], [9.205, 8.019, 9.264], [1.067, 2.306, 6.913], [7.624, 0.552, 4.887], [9.669, 10.1, 5.152], [0.448, 6.233, 8.151], [7.829, 0.755, 8.195], [2.463, 10.503, 2.979], [2.771, 2.144, 10.07], [7.718, 5.011, 1.079], [1.843, 10.671, 9.121], [0.263, 3.602, 10.96], [4.521, 4.792, 3.138], [1.362, 8.604, 5.012], [7.187, 1.367, 2.39], [8.609, 8.226, 3.384], [4.403, 2.153, 2.779], [9.218, 7.473, 0.847], [7.044, 7.125, 10.322], [0.46, 1.009, 4.111], [10.44, 7.514, 6.007], [8.045, 8.862, 7.001], [2.001, 2.399, 1.714], [10.954, 1.461, 9.543], [5.106, 6.002, 0.689], [5.708, 7.663, 7.549]], "Ta": [[8.165, 0.624, 0.995], [6.064, 0.029, 8.972], [3.032, 3.572, 2.822], [3.958, 3.122, 8.916], [9.417, 4.043, 0.185], [8.655, 6.496, 2.411], [8.249, 10.742, 6.64], [3.663, 7.046, 1.281], [0.961, 5.921, 2.003], [7.449, 7.488, 8.309], [10.287, 8.507, 4.395], [5.803, 1.402, 3.767], [6.412, 8.814, 2.98], [0.883, 4.548, 7.287], [6.463, 5.281, 10.566], [8.333, 4.488, 8.135]], "Ti": [[0.071, 10.461, 9.626], [5.637, 8.862, 6.223], [1.711, 1.626, 5.297], [1.274, 2.025, 0.036], [6.263, 5.08, 3.765], [2.78, 9.151, 9.225], [9.348, 1.058, 4.172], [8.251, 8.748, 10.813], [10.721, 7.027, 9.749], [1.249, 7.393, 6.552], [2.767, 9.711, 4.578], [0.727, 10.879, 2.427], [5.838, 3.464, 6.028], [10.491, 1.639, 7.744], [10.143, 4.425, 4.012]]}}, "structure_relaxed_by_dft": {"cubic_cell_side_angstrom": 10.955, "positions_angstrom": {"O": [[6.724, 6.76, 2.683], [9.594, 0.328, 2.453], [4.493, 3.799, 7.21], [0.172, 9.247, 2.793], [0.804, 0.213, 0.604], [4.487, 9.905, 9.055], [7.075, 9.292, 9.362], [9.479, 2.792, 3.677], [5.224, 1.772, 5.544], [6.63, 8.386, 4.817], [2.684, 5.09, 1.432], [0.676, 6.338, 0.18], [2.393, 8.253, 7.684], [1.876, 5.717, 6.136], [4.729, 8.243, 2.285], [2.104, 7.31, 2.467], [3.22, 7.989, 10.753], [10.084, 3.591, 8.082], [9.572, 1.384, 6.154], [5.006, 1.588, 8.615], [1.077, 4.408, 3.264], [2.646, 0.19, 5.76], [7.75, 3.729, 9.869], [9.461, 5.436, 9.783], [5.891, 5.328, 5.447], [6.509, 3.293, 4.074], [6.742, 0.626, 10.649], [7.354, 9.565, 1.434], [8.39, 5.238, 3.899], [7.425, 3.381, 6.907], [2.252, 4.088, 8.449], [9.029, 2.21, 0.511], [9.985, 4.97, 1.825], [10.664, 4.327, 5.674], [6.637, 5.537, 8.609], [0.674, 8.637, 9.798], [6.18, 10.508, 6.906], [5.558, 10.441, 3.503], [2.64, 2.931, 4.646], [4.997, 4.034, 10.105], [4.067, 8.734, 5.297], [8.556, 6.171, 7.315], [10.543, 6.644, 3.351], [9.3, 10.3, 10.779], [10.212, 10.667, 7.938], [9.195, 8.016, 9.247], [1.032, 2.326, 6.947], [7.619, 0.596, 4.888], [9.634, 10.072, 5.123], [0.441, 6.217, 8.133], [7.864, 0.788, 8.166], [2.491, 10.487, 2.986], [2.793, 2.158, 10.125], [7.729, 5.019, 1.073], [1.869, 10.664, 9.123], [0.29, 3.62, 0.027], [4.468, 4.789, 3.19], [1.358, 8.617, 5.012], [7.176, 1.359, 2.385], [8.594, 8.225, 3.364], [4.383, 2.15, 2.803], [9.211, 7.465, 0.824], [7.039, 7.125, 10.315], [0.45, 0.969, 4.116], [10.456, 7.501, 5.998], [8.055, 8.849, 6.99], [1.936, 2.324, 1.788], [0.023, 1.466, 9.537], [5.094, 5.985, 0.703], [5.691, 7.677, 7.534]], "Ta": [[8.173, 0.618, 0.995], [6.078, 0.051, 8.935], [2.997, 3.537, 2.856], [3.944, 3.127, 8.914], [9.413, 4.047, 0.171], [8.65, 6.493, 2.389], [8.266, 10.721, 6.622], [3.653, 7.049, 1.294], [0.96, 5.879, 1.976], [7.428, 7.479, 8.295], [10.298, 8.486, 4.374], [5.806, 1.397, 3.786], [6.425, 8.793, 2.982], [0.887, 4.526, 7.278], [6.451, 5.281, 10.559], [8.322, 4.489, 8.112]], "Ti": [[0.093, 10.448, 9.633], [5.616, 8.869, 6.203], [1.655, 1.611, 5.339], [1.276, 2.029, 0.062], [6.23, 5.09, 3.77], [2.808, 9.146, 9.212], [9.339, 1.06, 4.152], [8.243, 8.749, 10.784], [10.714, 7.02, 9.716], [1.278, 7.381, 6.531], [2.759, 9.742, 4.609], [0.757, 10.874, 2.421], [5.82, 3.483, 6.028], [10.422, 1.65, 7.772], [10.124, 4.417, 4.01]]}}, "run_times": ["melt and quench on the learned potential PET-MAD-S 1.6 (with VASP's single points, to correct its pressure), 6 runs (101 to 104 atoms): 4,093 to 9,217 s each on 4 vCPUs (AMD EPYC, Intel Xeon).", "r²SCAN+rVV10 relaxation in VASP, 6 runs (101 to 104 atoms): 689 to 3,363 s each on 16 vCPUs (AMD EPYC, Intel Xeon).", "r²SCAN response to a field in VASP, 4 runs (101 to 104 atoms): 1,064 to 3,277 s each on 16 vCPUs (AMD EPYC).", "r²SCAN+rVV10 force constants in VASP, 4 runs (101 to 104 atoms): 626 to 961 s each on 16 vCPUs (AMD EPYC, Intel Xeon).", "r²SCAN+rVV10 elastic constants in VASP, 6 runs (101 to 104 atoms): 950 to 1,346 s each on 16 vCPUs (AMD EPYC, Intel Xeon).", "HSE06 levels in VASP, 4 runs (101 to 104 atoms): 189 to 251 s each on 16 vCPUs (AMD EPYC, Intel Xeon).", "r²SCAN optical spectrum in VASP, 4 runs (101 to 104 atoms): 544 to 967 s each on 16 vCPUs (AMD EPYC, Intel Xeon)."]}